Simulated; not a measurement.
{"step": "SiH3N(CH3)2* → SiH2N(CH3)2* + H*", "covered_by": "Br*, 12 in the cell, or 8.8 a nm²", "face": "C54-TiSi₂(111)", "about": "Part of a network of reactions for the thermal atomic layer deposition of TiSi2 on itself. The slab was cut from the crystal at rev-vdW-DF2's lattice (a = 4.805, b = 8.267, c = 8.541 Å), and is 6.9 Å thick, with its lowest 42% of atoms held and Si outermost. In rev-vdW-DF2 it had the lowest surface energy of 26 endings of 9 low-index faces that aren't polar, each in its smallest cell, at chemical potentials midway between those of the film's equilibria with its two neighbouring solids. In rev-vdW-DF2's tests of this slab with Cl, CO and an adatom, a finer k-mesh than the energies' moved an energy of adsorption by up to 0.01 eV (1.1%), a wider cell (where the site was the same) by 0.006 eV (0.5%), and more held layers by 0.04 eV (3.5%), where the percentages are of those energies' mean size. The film is taken to be this form of the crystal, though it may grow in another, or be amorphous.", "method": "Plane-wave PAW DFT in our DFT code. rev-vdW-DF2 made the structures and vibrations, from starts that learned potentials proposed, and r²SCAN+rVV10, optB88-vdW and RPBE are single points on those structures. optB88-vdW is close kin to rev-vdW-DF2, so their agreement shows little. RPBE has no dispersion, so it binds large fragments too weakly, to the slab and to each other. A star marks what is adsorbed. Energies are electronic, with no zero-point energy unless they say so. PET-MAD ran with D3 dispersion. The slab is Ti24Si48, with its lowest 30 atoms held, in a cell of 1.36 nm² by 25 Å, with a dipole correction. Its k-mesh is 2×2 shifted for structures and 3×3 for energies, which are extrapolated from a Gaussian smearing of 0.2 eV. Each energy had a search for lower electronic states. rev-vdW-DF2's also tested for a magnet, and the other methods have spin only where it found one. In a bond or a structure the slab's atoms are marked (s) and the layer's (l), and z is from the slab's highest atom under the layer alone. Atoms count as bonded within 1.22 times the sum of their covalent radii plus 0.1 Å, and hollows of different stacking aren't told apart. Wavenumbers are with the slab held still, so by the reduced mass the stretch of a bond to one of its atoms is too low, by up to about half where that atom is much the lighter. The layer is held still too, so the stretch of a heavy atom's bond to one of its light atoms can be several times too low. The layer's copies are spectators, and whatever the equation names is added to them. Every structure has that same count, which stay whole on the slab but are arranged anew, and its energy is taken against the layer alone, as its own search arranged it, which needn't be the lowest way. What is added can squeeze the spectators into the rest of a small cell, which can cost more than on a wide face at this coverage. Only a metal atom that is added, bare or in a complex, may bond to spectators, and not if one of its ligands is their like. Any other bond to one counts as another species, and so as another step. Whether such a layer would form, or last at a process's temperature, isn't tested here. Each reactant and product is at its lowest found, in a cell of its own with the whole layer. But SiH3N(CH3)2* was sought by landing the free molecule, so a lower form may lie behind a barrier. A path may pass through such a form, and the values still count from the given one.", "the_layer_alone_in_rev-vdW-DF2": {"copies_by_their_bonds": {"Br to 1 Si and 1 Ti": 5, "Br to 1 Si": 4, "Br to 1 Si and 2 Ti": 2, "Br to 2 Si and 1 Ti": 1}, "it_rebuilds_the_face": "It moves atoms of the slab by up to about 1.8 Å."}, "search": "The learned potential PET-MAD began 18 scans and 40 guesses with the bonds half made, tried tops in 64 further arrangements of the spectators, and refined the lowest. DFT tried 1 of its lowest paths, and a lower one may exist. Moves between sites, of the spectators too, are taken to be faster than the step.", "known_errors": ["Against 15 barriers of small molecules on Ru, Rh, Ir and NiAl, derived from measurements (three are those of functionals that match molecular beams, one of them RPBE), the mean absolute error was 0.41 eV (46% of the mean size) in rev-vdW-DF2, 0.50 (55%) in r²SCAN+rVV10, 0.35 (39%) in optB88-vdW and 0.16 (18%) in RPBE. On average rev-vdW-DF2 put the 7 from the gas 0.56 eV (77%) too low, the 5 splittings on the surface 0.29 eV (31%) too low and the 3 recombinations 0.28 eV (22%) too high. In rev-vdW-DF2, 29 differences between them of over 0.2 eV (0.87 on average) were 58% off, and 86% had the right sign. So rev-vdW-DF2 missed our pass mark (0.2 eV and 25%, with differences under 50% off and 85% right in sign). RPBE met it. Trends between faces are barely tested. No measured case had a halogen, a precursor or a large ligand, or was on Mo or a silicide.", "That check is of clean faces. Among spectators only two values were checked, water's binding among O on Ru and CO's barrier to burning among O on Rh (with 0.44 of a layer, against the measured 0.5), and the mean absolute error was 0.18 eV (20% of the mean size) in rev-vdW-DF2, 0.33 (37%) in r²SCAN+rVV10, 0.18 (21%) in optB88-vdW and 0.27 (30%) in RPBE. These are too few for a pass.", "A lower arrangement may exist. A fragment that is no step's reactant has seldom had such a start.", "Of 161 random states and tops on covered faces, a search twice as long from another seed found one lower by over 0.1 eV for 29 (18%), by 1.12 eV at most, and only a higher one for 25. It found one for 1 of the 2 that had none.", "In 14 random cases with no spin in the narrower cells, VASP's r²SCAN+rVV10 gave the saddles' heights over their two ends within 0.008 eV of this program's on average (1.0% of their mean size), and 0.04 eV at worst."], "outcome": "The top is a saddle that was converged on DFT's forces, with a negative curvature along its mode. DFT relaxations from its two sides gave the structures before and after it. Those could stop at 0.05 eV/Å, so either may be a shelf and no true minimum.", "top_above_the_reactants_eV": {"covered": {"rev-vdW-DF2": 1.39, "r²SCAN+rVV10": 1.54, "optB88-vdW": 1.48, "RPBE": 1.79, "range": "0.40 eV, 26% of their mean size (0.15 eV without RPBE)"}, "clean": {"rev-vdW-DF2": 0.02, "r²SCAN+rVV10": 0.01, "optB88-vdW": 0.03, "RPBE": 0.01}}, "top_above_the_free_molecule_eV": {"covered": {"r²SCAN+rVV10": 1.07, "optB88-vdW": 0.86, "RPBE": 2.0, "signs": "agree"}, "clean": {"rev-vdW-DF2": -1.01, "r²SCAN+rVV10": -1.1, "optB88-vdW": -0.92, "RPBE": 0.0}}, "rise_of_the_top_from_the_clean_face_eV": {"r²SCAN+rVV10": 2.17, "optB88-vdW": 1.79, "RPBE": 2.01, "signs": "agree"}, "rates": {"about": "By transition-state theory, at kT/h over the highest in free energy of the top and the two sides, with no tunnelling, diffusion or count of equivalent paths. Where two fragments meet, a constant is per site, and is to be multiplied by both coverages. The adsorbate's atoms vibrate harmonically on a rigid slab, with imaginary modes and those under 50 cm⁻¹ raised to that, which understates the entropy of what is loosely bound. They leave out the layer's own vibrations and the entropy of its arrangements. The products apart have no energy here, so no rise to them is counted.", "°C": [200, 300, 400], "forward": {"rev-vdW-DF2_zero_point_change_to_the_top_eV": -0.05, "rev-vdW-DF2_prefactor_over_the_top_at_300_°C_per_s": "3.3e+11", "log10_rate_constant_per_s": {"rev-vdW-DF2": [-2.8, -0.3, 1.5], "r²SCAN+rVV10": [-4.4, -1.6, 0.4], "optB88-vdW": [-3.8, -1.1, 0.8], "RPBE": [-7.1, -3.8, -1.5], "range": [4.3, 3.5, 3.0], "range_without_RPBE": [1.6, 1.3, 1.1]}}, "from_the_gas": {"about": "Of an ideal gas that is trapped at every collision, and then either leaves or takes this step, on 15 sites a nm². It assumes a free way to where the path begins, which may be a ready hole in the layer, so the real chance may be orders of magnitude lower.", "collisions_per_site_and_s_at_10_Pa": [9300.0, 8500.0, 7800.0], "log10_chance_per_collision_if_the_way_in_is_free": {"rev-vdW-DF2": [-14.9, -13.0, -11.7], "r²SCAN+rVV10": [-16.4, -14.3, -12.7], "optB88-vdW": [-14.2, -12.5, -11.2], "RPBE": [-26.4, -22.5, -19.7], "range": [12.2, 10.0, 8.5], "range_without_RPBE": [2.2, 1.8, 1.5]}}}, "in_rev-vdW-DF2": {"apart": {"SiH3N(CH3)2*": "it lies clear of the slab", "H*": "H to 1 Si and 1 Ti"}, "along_the_path": {"before": {"eV_against_the_top_on_the_structures_mesh": -1.36, "parting_Si10–H12_Å": 1.57, "bonded": "no bond to the slab"}, "top": {"eV_against_the_top_on_the_structures_mesh": 0.0, "parting_Si10–H12_Å": 2.34, "bonded": "Si to 1 Si; H to 1 Si"}, "after": {"eV_against_the_top_on_the_structures_mesh": -0.57, "parting_Si10–H12_Å": 3.11, "bonded": "Si to 1 Si; H to 1 Si and 1 Ti"}}, "at_the_top": {"bonds_to_the_slab_Å": {"Si10–Si(s)": [2.8], "H12–Si(s)": [1.56]}, "own_bonds_Å": {"C1–N5": 1.46, "N5–C6": 1.46, "N5–Si10": 1.71, "Si10–H11": 1.48, "Si10–H13": 1.49}, "bader_charge_e": -0.14, "bader_charges_e": {"C1": 0.34, "N5": -1.43, "C6": 0.34, "Si10": 2.3}, "work_function_eV": {"the_layer_alone": 5.2, "with_it": 4.7}, "wavenumbers_cm-1": "781i 55 81 101 109 137 159 223 244 310 325 383 453 506 632 674 759 816 987 1044 1075 1125 1161 1271 1395 1419 1422 1434 1444 1468 1733 2162 2226 2909 2915 2958 2965 3030 3034", "to_the_nearest_spectators_Å": ["H12–Br(l) 2.39", "H7–Br(l) 3.00", "H4–Br(l) 3.05"], "structure_Å": "C1 0.00 0.00 3.88; H2 -0.08 0.03 4.98; H3 -0.12 1.02 3.50; H4 -0.82 -0.62 3.49; N5 1.30 -0.54 3.51; C6 1.62 -1.79 4.19; H7 0.88 -2.58 3.95; H8 1.60 -1.63 5.28; H9 2.62 -2.15 3.90; Si10 2.33 0.15 2.33; H11 3.65 -0.47 2.55; H12 1.87 -1.13 0.42; H13 2.11 1.62 2.34; Si(s) 2.30 0.08 -0.47; Br(l) 1.99 -3.39 1.20; Br(l) -1.16 -3.33 1.88; Br(l) -3.48 -0.74 1.99"}}, "notes": ["SiH3N(CH3)2* is bound differently on the clean face (N to 1 Si; Si to 1 Si and 1 Ti; H to 1 Ti), so the two faces' values are of unlike states.", "The two faces' tops are bound in unlike ways, so their difference includes a change of path.", "In RPBE the reactant lies above the free molecule at this structure, so barriers and rates from that state mean little there."], "doubts": ["Some of these results are doubtful; see the notes after them."], "notes_on_the_results": {"doubts": ["SiH3N(CH3)2*, with the layer, moves an atom of the slab by about 1.75 Å, so it doesn't simply lie on the face as that was cut.", "In rev-vdW-DF2 1 of 6 starts of SiH3N(CH3)2* didn't stay as they were. The lowest of those moved an atom of the surface by 2.6 Å, 0.38 eV below the given state, which may be short-lived.", "On PET-MAD 14 of 112 starts of SiH3N(CH3)2* broke up, so it may split where it reaches the slab, as most of those starts put it in a ready hole in the layer. Its state is only the lowest that stayed whole.", "In rev-vdW-DF2 1 of 5 starts of SiH3N(CH3)2* on the clean face didn't stay as they were. The lowest of those became SiH2N(CH3)2* + H*, 0.27 eV above the given state, which may be short-lived.", "H*, with the layer, moves an atom of the slab by about 2.14 Å, so it doesn't simply lie on the face as that was cut.", "The top, with the layer, moves an atom of the slab by about 1.92 Å, so it doesn't simply lie on the face as that was cut.", "The layer itself may not last. In rev-vdW-DF2 a structure of it in which one of the slab's atoms left its site lay 0.65 eV lower, and was set aside."]}, "run_times": ["a search for a fragment's layers with the learned potential PET-MAD (96 atoms): 2,700 s on 16 vCPUs (AMD EPYC).", "anneals by molecular dynamics, and relaxations with a learned potential, and not DFT (84 atoms): 110 s on one shared H100.", "relaxations with a learned potential, and not DFT (84 atoms): 3 s on one shared H100.", "rev-vdW-DF2 relaxation of a slab in our DFT code, 5 runs (84 atoms): 79 to 117 s each on 16 vCPUs (AMD EPYC, Intel Xeon).", "rev-vdW-DF2 single point on a slab in our DFT code, with a search for lower electronic states, 4 runs (84 to 97 atoms): 20 to 773 s each on 16 vCPUs (AMD EPYC, Intel Xeon).", "a search for a fragment's poses with the learned potential PET-MAD (85 atoms): 1,448 s on 16 vCPUs (AMD EPYC).", "a search for a step's saddles with the learned potential PET-MAD, 2 runs (85 to 97 atoms): 669 to 1,628 s each on 16 vCPUs (AMD EPYC).", "a search for a fragment's poses among spectators with the learned potential PET-MAD (97 atoms): 1,503 s on 16 vCPUs (Intel Xeon).", "rev-vdW-DF2 search for a saddle and its ends in our DFT code, with the learned potential PET-MAD choosing the steps (97 atoms): 613 s on 16 vCPUs (Intel Xeon).", "r²SCAN+rVV10 single point on a slab in our DFT code, with a search for lower electronic states, 2 runs (84 to 97 atoms): 151 to 221 s each on 16 vCPUs (AMD EPYC, Intel Xeon).", "optB88-vdW single point on a slab in our DFT code, with a search for lower electronic states, 2 runs (84 to 97 atoms): 44 to 135 s each on 16 vCPUs (AMD EPYC, Intel Xeon).", "RPBE single point on a slab in our DFT code, with a search for lower electronic states, 2 runs (84 to 97 atoms): 33 to 41 s each on 16 vCPUs (AMD EPYC).", "rev-vdW-DF2 force constants of an adsorbate by finite differences in our DFT code, 3 runs (97 atoms): 724 to 905 s each on 16 vCPUs (Intel Xeon)."]}